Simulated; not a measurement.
{"fragment": "CHCHC", "formula": "C3H2", "face": "β-Mo₂N(001)", "about": "Part of a network of reactions for the thermal atomic layer deposition of Mo2N on itself. The slab was cut from the crystal at rev-vdW-DF2's lattice (a = 4.244, c = 7.987 Å), and is 10.3 Å thick, with its lowest 67% of atoms held and Mo and N outermost. In rev-vdW-DF2 it had the lowest surface energy of 12 endings with the film's own formula, of 8 low-index faces that aren't polar, each in its smallest cell. In rev-vdW-DF2's tests of this slab with Cl, CO and an adatom, a finer k-mesh than the energies' moved an energy of adsorption by up to 0.03 eV (1.3%), a wider cell (where the site was the same) by 0.01 eV (0.4%), and more held layers by 0.01 eV (0.6%), where the percentages are of those energies' mean size. In rev-vdW-DF2 3.5% of the bulk crystal's phonon modes are imaginary, down to 125i cm⁻¹, so it may distort, though this slab didn't. By that functional's static energies this ending would take up more N wherever the film is stable, so a lone fragment here binds to a face that would probably be partly covered. Vibrations are taken on a rigid slab, so by the reduced mass the stretch of a bond to one of its N, other than H's, can be a quarter or more too low. The film is taken to be this form of the crystal, though it may grow in another, or be amorphous.", "method": "Plane-wave PAW DFT. rev-vdW-DF2 made the structures and vibrations, from starts that learned potentials proposed, and r²SCAN+rVV10, optB88-vdW and RPBE are single points on those structures. optB88-vdW is close kin to rev-vdW-DF2, so their agreement shows little, and RPBE has no dispersion, so it binds large fragments too weakly. A star marks what is adsorbed. Each fragment is alone in its cell on a clean face, where a film that grows is crowded and rough. Energies are electronic, with no zero-point energy unless they say so. The slab is Mo72N36, with its lowest 72 atoms held, in a cell of 1.08 nm² by 27.5 Å, with a dipole correction. Its k-mesh is 2×2 shifted for structures and 3×3 shifted for energies, which are extrapolated from a Gaussian smearing of 0.2 eV. Each energy had a search for lower electronic states. rev-vdW-DF2's also tested for a magnet, and the other methods have spin only where it found one. Free molecules and solids were relaxed in rev-vdW-DF2 too, in cells and meshes of their own, and each method has one cutoff for them and the slab. Atoms count as bonded within 1.22 times the sum of their covalent radii plus 0.1 Å, and hollows of different stacking aren't told apart. Wavenumbers are with the slab held still, so by the reduced mass the stretch of a bond to one of its atoms is too low, by up to about half where that atom is much the lighter.", "search": "The learned potential PET-MAD relaxed 112 starts, which were made by docking it at random sites. It then tried 64 changes to the lowest. Another learned potential relaxed 144 more starts. DFT relaxed 5 of the proposed structures.", "known_errors": ["Against 9 binding energies of H, O and small molecules on Ru, Rh and Ir, derived from measurements, the mean absolute error was 0.33 eV (29% of the mean size) in rev-vdW-DF2, 0.49 (43%) in r²SCAN+rVV10, 0.33 (29%) in optB88-vdW and 0.29 (25%) in RPBE. In rev-vdW-DF2, all of them were too strong. RPBE's error is mostly that of NH₃ and two alkanes, which it binds too weakly or not at all. In rev-vdW-DF2, 7 differences between them of over 0.2 eV (0.61 on average) were 25% off, and 100% had the right sign. So rev-vdW-DF2 missed our pass mark (0.2 eV and 25%, with differences under 50% off and 85% right in sign). Trends between faces are barely tested. No measured case had a halogen, a precursor or a large ligand, or was on Mo or a compound.", "A random 75 early fragments were searched again, about three times as hard and from another seed. In rev-vdW-DF2 that found a state over 0.1 eV lower (3% of a mean formation energy) in 6 of them, by at most 0.8 eV. The larger ones among them had had about 50 to 65 starts on PET-MAD, where later ones have 112."], "first_starts_that_became_something_else_on_PET-MAD": {"cyclo[CCHCH]*": 9, "C2H2* + C*": 2, "CHCC* + H*": 1}, "formation_energy_eV": {"reaction": "3 CH4(g) → CHCHC* + 5 H2(g)", "rev-vdW-DF2": 3.35, "r²SCAN+rVV10": 3.78, "optB88-vdW": 3.37, "RPBE": 4.37, "range": "1.02 eV, 27% of their mean size (0.43 eV without RPBE)", "signs": "agree"}, "in_rev-vdW-DF2": {"bonded": "C to 4 Mo; C to 1 Mo", "bonds_to_the_slab_Å": {"C1–Mo(s)": [2.2, 2.2, 2.2, 2.33], "C4–Mo(s)": [2.15]}, "own_bonds_Å": {"C1–C2": 1.48, "C2–H3": 1.1, "C2–C4": 1.36, "C4–H5": 1.09}, "bader_charge_e": -1.26, "bader_charges_e": {"C1": -0.9, "C2": -0.08, "H3": 0.02, "C4": -0.32, "H5": 0.02}, "work_function_eV": {"clean": 4.15, "with_it": 4.16}, "d_band_centre_of_the_bonded_atoms_when_clean_eV": -0.3, "largest_move_of_a_slab_atom_Å": 0.17, "wavenumbers_cm-1": "127 210 279 338 413 452 602 630 884 959 1022 1217 1412 2945 3047", "poses_and_their_eV_above_it_on_the_structures_mesh": [["C to 4 Mo; C to 1 Mo", 0.0], ["C to 4 Mo; C to 1 Mo", 0.09], ["C to 4 Mo and 1 N; C to 2 Mo; C to 4 Mo", 0.1], ["C to 2 Mo and 1 N; C to 1 Mo; C to 2 Mo", 0.21], ["C to 3 Mo; C to 1 Mo; C to 2 Mo", 0.22]], "structure_Å": "C1 0.00 0.00 0.73; C2 0.45 0.45 2.07; H3 0.05 0.04 3.01; C4 1.41 1.40 1.92; H5 1.92 1.91 2.75; Mo(s) 1.51 1.50 -0.23; Mo(s) -1.40 -1.39 -0.24; Mo(s) 1.39 -1.41 -0.25; Mo(s) -1.39 1.40 -0.25"}, "run_times": ["a search for a fragment's poses with the learned potential PET-MAD (113 atoms): 814 s on 16 vCPUs (AMD EPYC).", "relaxations with a learned potential, and not DFT (113 atoms): 9 s on one shared H100.", "rev-vdW-DF2 relaxation of a slab, 6 runs (108 to 113 atoms): 56 to 304 s each on 16 vCPUs (AMD EPYC, Intel Xeon).", "rev-vdW-DF2 single point on a slab, with a search for lower electronic states, 3 runs (108 to 113 atoms): 31 to 1,487 s each on 16 vCPUs (AMD EPYC, Intel Xeon).", "r²SCAN+rVV10 single point on a slab, with a search for lower electronic states, 2 runs (108 to 113 atoms): 227 to 813 s each on 16 vCPUs (AMD EPYC, Intel Xeon).", "optB88-vdW single point on a slab, with a search for lower electronic states, 2 runs (108 to 113 atoms): 91 to 95 s each on 16 vCPUs (AMD EPYC, Intel Xeon).", "RPBE single point on a slab, with a search for lower electronic states, 2 runs (108 to 113 atoms): 100 to 122 s each on 16 vCPUs (AMD EPYC, Intel Xeon).", "rev-vdW-DF2 force constants of an adsorbate by finite differences in the DFT code (113 atoms): 2,447 s on 16 vCPUs (Intel Xeon)."]}